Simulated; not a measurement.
{"material": "amorphous As₃₁Si₁₃Se₅₆", "nominal_atomic_percent": {"As": 31.0, "Se": 56.0, "Si": 13.0}, "how_its_cells_were_made": "A learned potential (a NEP) cooled 6 melts of about 100 atoms (starting temperature 1200 K) at 0.7 K/ps, under 0.3 GPa, and another, PET-MAD, annealed them. VASP, in r²SCAN+rVV10 without spin, then relaxed each glass's atoms and volume at 0 K. The melts were cooled under a load, which was chosen to bring six trial glasses near their measured densities. So fast a quench leaves more disorder than a real glass has, and the composition may really crystallise or unmix.", "cell": "Number 2 of 6. One cell's values scatter about the glass's.", "atoms_in_the_cell": {"As": 32, "Se": 57, "Si": 13}, "structure": {"method": "A learned potential's quench, last relaxed in r²SCAN+rVV10 by our DFT code.", "cubic_cell_side_angstrom": 14.572, "positions_angstrom": {"As": [[9.96, 14.24, 0.96], [0.44, 13.19, 13.89], [4.16, 13.24, 0.25], [0.53, 9.52, 8.88], [13.33, 11.89, 6.71], [2.32, 3.54, 13.56], [5.39, 11.31, 13.72], [7.7, 12.19, 11.49], [8.85, 0.66, 7.72], [0.21, 10.71, 2.72], [0.76, 12.96, 11.48], [5.05, 4.51, 8.77], [2.1, 0.5, 11.48], [2.86, 11.54, 11.45], [0.91, 4.28, 10.02], [1.22, 3.79, 2.43], [12.97, 8.06, 4.4], [3.75, 9.62, 1.99], [7.57, 13.34, 6.6], [10.44, 4.69, 1.26], [5.26, 2.85, 0.52], [0.56, 1.89, 12.95], [2.17, 11.82, 0.38], [5.92, 9.49, 0.84], [8.89, 10.05, 11.16], [4.59, 11.44, 3.59], [13.36, 7.22, 11.46], [7.82, 0.45, 9.97], [13.61, 2.42, 7.04], [4.04, 6.82, 6.65], [13.99, 9.66, 11.11], [4.09, 1.91, 2.49]], "Se": [[10.58, 4.1, 8.47], [14.38, 13.1, 2.93], [8.95, 10.38, 8.76], [2.74, 9.72, 9.88], [12.69, 10.38, 3.8], [12.76, 5.05, 5.72], [8.35, 2.64, 10.85], [2.49, 5.03, 11.71], [2.38, 10.11, 13.3], [6.79, 3.74, 2.23], [4.6, 4.48, 6.38], [9.34, 10.29, 5.2], [12.38, 9.72, 7.33], [6.74, 8.94, 11.25], [6.9, 11.66, 2.77], [12.51, 1.41, 5.1], [3.82, 7.56, 3.24], [12.01, 11.0, 10.91], [9.2, 0.86, 2.95], [9.68, 2.88, 14.46], [0.6, 11.83, 8.27], [10.63, 12.21, 2.1], [8.19, 5.57, 12.54], [3.56, 4.23, 2.94], [5.37, 7.42, 14.2], [11.05, 7.4, 3.09], [12.44, 3.69, 2.2], [1.66, 6.85, 6.13], [1.67, 10.31, 4.7], [14.55, 0.38, 8.05], [2.63, 13.97, 5.53], [14.17, 6.24, 9.41], [7.65, 12.11, 13.89], [11.01, 7.25, 10.94], [11.8, 5.69, 14.09], [1.78, 1.54, 1.75], [7.53, 7.76, 3.58], [1.19, 3.01, 6.09], [0.88, 4.93, 0.31], [5.68, 12.83, 8.05], [11.48, 13.04, 7.84], [13.38, 11.45, 14.32], [12.24, 0.39, 0.6], [6.74, 0.95, 0.02], [3.75, 1.28, 8.21], [7.34, 2.48, 7.24], [3.7, 6.5, 9.02], [13.87, 3.16, 11.39], [9.15, 8.48, 14.16], [0.12, 7.42, 2.81], [9.51, 13.71, 11.1], [5.39, 10.18, 5.47], [9.58, 3.9, 4.74], [4.07, 0.15, 12.85], [9.79, 7.19, 6.74], [6.15, 0.08, 5.14], [7.18, 5.69, 8.89]], "Si": [[8.34, 3.75, 8.85], [8.13, 2.12, 1.38], [12.68, 12.89, 1.39], [7.3, 9.96, 4.24], [7.31, 7.63, 13.05], [11.79, 3.44, 4.35], [11.15, 11.0, 8.78], [10.57, 5.09, 6.43], [4.56, 14.31, 6.72], [1.83, 8.06, 4.23], [1.87, 1.02, 6.96], [9.52, 8.06, 4.64], [10.1, 6.73, 12.98]]}}, "density": {"method": "The volume that VASP's r²SCAN+rVV10 gave after the learned potential's quench.", "known_error": "It was about 4% under the measured density in 32 chalcogenide glasses and films.", "g_per_cm3": 3.9}, "thermal_conductivity": {"method": "Calculated by the harmonic theory of Allen and Feldman, in r²SCAN+rVV10 without spin, by our plane-wave PAW DFT code. That relaxed the cell's atoms again at its volume, to 0.003 eV/Å, and found its force constants by perturbation theory, at 300 eV and Γ. They were interpolated to 4×4×4 wavevectors, with the long-ranged forces of the Born charges. A mode's diffusivity sums its couplings to the others by the heat flux, and we gave that sum's delta function a Gaussian's standard deviation of 0.44 meV, which is four spacings of the lower half of the modes. The modes have Bose–Einstein statistics, and the structure is frozen at every temperature. Anharmonicity, the long free paths of sound waves, any electrons' heat and a film's interfaces are left out.", "known_error": "It usually reads low, and it failed its check on changes. For about 35 chalcogenide glasses and films at room temperature, it gave a median of about 0.75 of the measured value, and 0.6 to 1.15 for eight in ten. Most bulk selenides read about 0.7, as did Ge₂Sb₂Te₅, the best-measured film, while one laboratory's films and two Te-rich glasses mostly read high. It followed the changes among bulk Ge–Ga–Se glasses, but among like tellurides it did worse than assuming none. Other temperatures are unchecked, and many such glasses soften or crystallise below 600 K.", "at_300_k_w_per_m_k": 0.134, "along_x_y_and_z_at_300_k_w_per_m_k": [0.156, 0.135, 0.11], "by_temperature_w_per_m_k": {"100 K": 0.118, "150 K": 0.126, "200 K": 0.13, "250 K": 0.132, "300 K": 0.134, "400 K": 0.135, "500 K": 0.136, "600 K": 0.136}}, "dielectric_response": {"method": "Perturbation theory in r²SCAN+rVV10 by our DFT code, on one shifted k-point, with the ions' part from the harmonic modes at Γ. One soft mode can dominate that part in a cell.", "known_error": "These weren't checked against measurements, and defect levels in a quenched cell's gap can inflate them. In 99 chalcogenide cells the electronic constant was a median 6% above that of a method in VASP, and the static one 9%.", "electronic_dielectric_constant": 6.31, "static_dielectric_constant": 8.06, "mean_born_charges_e": {"As": 1.14, "Se": -1.18, "Si": 2.35}}, "run_times": ["r²SCAN+rVV10 relaxation, perturbation theory with a field and Allen–Feldman sums in our DFT code (102 atoms): 1,287 s on 16 vCPUs (AMD EPYC)."]}